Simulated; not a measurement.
{"formula": "MnCo2Pt8", "space_group": "C2/m", "property": "magnetic moments under pressure", "method": {"name": "r²SCAN, from cells of slightly less and more volume with the shape and atoms relaxed, at 0 K", "program": "dft", "known_error": "In our tests of r²SCAN on three strongly magnetic metals, the net moment's fall with pressure was within 12% of the measured one in two of them, but three times too small in YFe₂, and in 29 crystals whose d ln m/d ln V was 1 or more, another meta-GGA found no magnetic order in half, and typically differed by a factor of two in the rest."}, "notes": ["The values leave out spin–orbit coupling.", "The remaining notes are on the crystal's structure and ground state.", "r²SCAN puts the magnetic metals Cr, Fe and Co too low in energy beside many of their compounds, so one that has been made can seem unstable, most of all where that element is among its competing phases.", "r²SCAN can give a metal moments that are too large, or that the real one lacks, and can choose the wrong order."], "values": {"log_moment_slope_with_log_volume": 0.38, "hydrostatic_bulk_modulus_GPa": 224}, "structure": {"cell": {"a": 13.999, "b": 3.889, "c": 6.125, "beta": 105.4}, "sites": [["Mn", "2a", 0, 0, 0], ["Co", "4i", 0.2728, 0, 0.3641], ["Pt", "4i", 0.0979, 0, 0.4544], ["Pt", "4i", 0.1816, 0, 0.9179], ["Pt", "4i", 0.3596, 0, 0.8071], ["Pt", "4i", 0.4521, 0, 0.2742]], "relaxed_in": "r²SCAN", "starting_structure": "a calculated one from the Alexandria database"}, "ground_state": {"method": "r²SCAN", "program": "dft", "energy_above_hull_meV_per_atom": 41, "magnetic_order": "ferromagnetic"}, "notes_on_the_results": {"notes": ["With 2% less and more volume (steps of 0.02 in ln V), and the shape and atoms relaxed, in the same magnetic order, the pressure changes by +4.71 and −4.25 GPa, which is a bulk modulus of 224 GPa. Each 1% of volume changes a by 0.34%, b by 0.34% and c by 0.33%, and the angles too.", "The integral of the spin density's size, which is 1.05 μB per atom, changes by −0.78% when squeezed and by +0.75% when stretched, so d ln m/d ln V is 0.38. The net moment changes by −0.096 and +0.092 μB per formula unit."]}, "run_times": {"this_property": ["r²SCAN relaxation in a fixed cell, 9 runs (11 atoms, 600 k-points, spin-polarised): from 55 s (1 step) to 2.4 min (3 steps) on 16 vCPUs (Intel Xeon), summing to 14 min."]}}